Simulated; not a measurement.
{"formula": "CrP2O6", "space_group": "C2/c", "property": "band gap", "method": {"name": "HSE06, without phonons or spin–orbit coupling", "program": "dft", "known_error": "In our tests on 44 magnetic insulators of 3d metals, HSE06 missed the measured gap, mostly an edge of absorption, by 0.7 eV on average, and was usually too wide."}, "notes": ["Excitations within a partly filled d shell can absorb light far below this gap.", "The remaining notes are on the crystal's structure and ground state.", "r²SCAN+U can choose the wrong magnetic order, or give one to a crystal that really has none."], "structure": {"cell": {"a": 13.12, "b": 8.218, "c": 9.887, "beta": 120.24}, "sites": [["Cr", "4c", 0.25, 0.25, 0], ["Cr", "4e", 0, 0.5541, 0.25], ["P", "8f", 0.0102, 0.2391, 0.4777], ["P", "8f", 0.1855, 0.0023, 0.1933], ["O", "8f", 0.0334, 0.2636, 0.9094], ["O", "8f", 0.037, 0.3819, 0.4108], ["O", "8f", 0.0816, 0.1257, 0.1624], ["O", "8f", 0.1252, 0.1276, 0.5546], ["O", "8f", 0.2236, 0.4127, 0.8301], ["O", "8f", 0.226, 0.0718, 0.8478]], "relaxed_in": "r²SCAN+U (U = 1 eV on Cr)", "starting_structure": "a calculated one from the Materials Project"}, "values": {"band_gap_eV": 4.22, "gap_type": "direct", "valence_top_at": "Γ", "conduction_bottom_at": "Γ", "least_direct_gap_eV": 4.22, "sizes_of_the_largest_moments_within_atomic_spheres_μB": {"Cr": 3.12}}, "ground_state": {"method": "r²SCAN+U", "program": "dft", "energy_above_hull_meV_per_atom": 50, "band_gap_eV": 2.32, "magnetic_order": "ferrimagnetic"}, "notes_on_the_results": {"notes": ["Both edges belong to the spin of the positive moments.", "The remaining notes are on the crystal's structure and ground state.", "Its opposed Cr moments are equal, as in an antiferromagnet, and it counts as ferrimagnetic only because no symmetry relates their sites."]}, "run_times": {"this_property": ["HSE06 single point with band energies (36 atoms, 16 k-points, bands at 5 k-points, spin-polarised): 53 s on 16 vCPUs (AMD EPYC)."]}}